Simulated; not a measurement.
{"formula": "NaCuAl2Se4", "space_group": "I-42m", "property": "effective masses", "method": {"name": "r²SCAN without spin–orbit coupling or phonons, as the bare bands' conductivity masses, averaged over each edge's carriers at 300 K", "program": "The DFT code and BoltzTraP2 26.3.1", "known_error": "In our tests against HSE06 with spin–orbit coupling, r²SCAN's mean masses were 8% off for the electrons of 12 semiconductors and 13% off for the holes of nine, which were mostly too light."}, "notes": ["A carrier's mass is the harmonic mean over directions.", "The distance to the next band is the least at one k-point, among the states within 0.1 eV of the edge.", "Spin–orbit coupling splits a degenerate valence top, and can make the holes' density-of-states mass lighter.", "The remaining notes are on the crystal's structure and ground state.", "r²SCAN puts Cu's and Ag's filled d levels too high, so such a compound's gap is typically 0.6 to 1.1 eV too narrow, and can close."], "values": {"electron_mass_mₑ": 0.22, "electron_masses_by_direction_mₑ": {"in the ab plane": 0.2, "along c": 0.26}, "electron_density_of_states_mass_mₑ": 0.21, "effective_density_of_conduction_states_at_300_K_per_cm3": 2.4e+18, "conduction_bottom_at": "Γ", "distance_to_the_next_conduction_band_eV": 0.8, "hole_mass_mₑ": 1.9, "hole_masses_by_direction_mₑ": {"in the ab plane": 1.8, "along c": 2.1}, "hole_density_of_states_mass_mₑ": 7.1, "effective_density_of_valence_states_at_300_K_per_cm3": 4.7e+20, "valence_top_at": "Γ", "distance_to_the_next_valence_band_eV": 0.0}, "structure": {"cell": {"a": 5.575, "c": 12.253}, "sites": [["Na", "2a", 0, 0, 0], ["Cu", "2b", 0, 0, 0.5], ["Al", "4d", 0, 0.5, 0.25], ["Se", "8i", 0.2295, 0.2295, 0.3638]], "relaxed_in": "r²SCAN", "starting_structure": "a calculated one from the Alexandria database"}, "ground_state": {"method": "r²SCAN", "program": "dft", "energy_above_hull_meV_per_atom": 77, "magnetic_order": "none"}, "notes_on_the_results": {"notes": ["Two bands meet at the valence top, to within 5 meV."]}, "run_times": {"this_property": ["r²SCAN single point with band energies, 3 runs (8 atoms, 75 k-points): from 9 s (bands at 1 k-point) to 16 s (bands at 55 k-points) on 4 vCPUs (Intel Xeon), summing to 36 s.", "r²SCAN single point with band energies, 4 runs (8 atoms, 75 k-points): from 16 s (bands at 190 k-points) to 29 s (bands at 320 k-points) on 16 vCPUs (Intel Xeon), summing to 80 s.", "BoltzTraP2, band interpolation and Boltzmann transport (8 atoms, 3 bands, 513 irreducible k-points): 18 s on 4 vCPUs (AMD EPYC).", "Together these used 25 vCPU-minutes."]}}